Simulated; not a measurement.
{"formula": "BaNb3O7N", "space_group": "Cm", "property": "spin–orbit splittings at the band edges", "method": {"name": "r²SCAN with spin–orbit coupling", "program": "dft", "known_error": "In our tests on 11 semiconductors with no atom heavier than tellurium, r²SCAN's split-off energies were typically 5% under the measured ones (in Carrier and Wei, arXiv:cond-mat/0403409), while its gaps are usually too narrow, and its spin splittings have had only one test against measurement (Sakano et al., arXiv:1205.3005)."}, "notes": ["The bands, and so the gap, were made self-consistent with spin–orbit coupling, with no atom moved.", "Coordinates of k are in the reciprocal axes of the conventional cell.", "The remaining notes are on the crystal's structure and ground state.", "The gap in r²SCAN is typically 20 to 30% too narrow, by our tests."], "caution": "The crystal's structure or ground state is in some doubt; see the notes after the results.", "values": {"r²SCAN_gap_without_the_coupling_eV": 1.94, "r²SCAN_gap_with_the_coupling_eV": 1.93, "valence_top_at": "near k = (0.08, 0.03, −0.5)", "conduction_bottom_at": "zone-boundary point k = (1, 0, 0)", "valence_spin_splitting_meV": 9, "valence_spin_splitting_coefficient_α_eV_Å": 0.1, "conduction_spin_splitting_meV": 0, "conduction_spin_splitting_coefficient_α_eV_Å": "under 0.05"}, "structure": {"cell": {"a": 20.885, "b": 3.845, "c": 8.994, "beta": 90.23}, "sites": [["Ba", "2a", 0, 0, 0], ["Ba", "2a", 0.0281, 0, 0.4824], ["Nb", "2a", 0.2454, 0, 0.0099], ["Nb", "2a", 0.3757, 0, 0.6977], ["Nb", "2a", 0.3804, 0, 0.3045], ["Nb", "2a", 0.6402, 0, 0.1826], ["Nb", "2a", 0.645, 0, 0.794], ["Nb", "2a", 0.7719, 0, 0.4889], ["O", "2a", 0.1654, 0, 0.8213], ["O", "2a", 0.3001, 0, 0.4921], ["O", "2a", 0.3066, 0, 0.1546], ["O", "2a", 0.3107, 0, 0.8347], ["O", "2a", 0.4296, 0, 0.4851], ["O", "2a", 0.4424, 0, 0.1679], ["O", "2a", 0.4472, 0, 0.8115], ["O", "2a", 0.5811, 0, 0.6609], ["O", "2a", 0.5932, 0, 0.9736], ["O", "2a", 0.7142, 0, 0.3418], ["O", "2a", 0.7197, 0, 0.6485], ["O", "2a", 0.7297, 0, 0.9679], ["O", "2a", 0.8572, 0, 0.3325], ["O", "2a", 0.8614, 0, 0.6444], ["N", "2a", 0.1689, 0, 0.1364], ["N", "2a", 0.5711, 0, 0.2958]], "relaxed_in": "r²SCAN", "starting_structure": "a calculated one from the Alexandria database"}, "ground_state": {"method": "r²SCAN", "program": "dft", "energy_above_hull_meV_per_atom": 101, "magnetic_order": "none"}, "notes_on_the_results": {"notes": ["Without the coupling, neither edge is a threefold level that lies clear of the other bands, so no split-off energy is given.", "Spins at the valence edge: the band's two branches lie 9.1 meV apart. The edge lies 0.052 Å⁻¹ from the zone-boundary point k = (0, 0, 0.5), where time reversal makes them meet, and under 1 meV higher than the band there. Near that point they part by 2αk, with a linear coefficient α of 0.10 eV Å along [0 1 0] and next to nothing across it. The spins keep mostly to one axis, along [1 0 1]. Their component along it makes up 100% of their squared length, with each direction of k weighted by its splitting squared. Rashba's pattern makes up 48% of the spins' squared length, with the same weights.", "Spins at the conduction edge: the band's two branches lie within 1 meV of each other. Near the zone-boundary point k = (1, 0, 0) they have no splitting that is linear in k, or one with a coefficient under 0.05 eV Å. The fit gives about 0.036, which is too small to be resolved here.", "The remaining notes are on the crystal's structure and ground state.", "Another structure of this formula, one from the Materials Project in space group Cm too but with its atoms arranged differently, lies 16 meV per atom below the crystal."]}, "run_times": {"this_property": ["r²SCAN+SOC single point with band energies (24 atoms, 36 k-points, with a search for the band edges over many further k-points): 1.7 min on 16 vCPUs (Intel Xeon)."]}}